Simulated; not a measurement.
{"formula": "Rh2MnSn", "space_group": "Fm-3m", "property": "relaxed structure and ground state", "method": {"name": "r²SCAN", "program": "VASP 6.6.1", "in_general": "The crystal is relaxed with density functional theory in VASP, a plane-wave PAW code, using r²SCAN, a meta-GGA functional, with spin. DFT starts from a learned potential's guess (PET-MAD or PET-OMat) where that lies near the starting structure, and from the starting structure too where the guess goes far. A few collinear magnetic orders are tried wherever a moment survives, and the relaxation keeps the starting symmetry unless such an order lowers it. All this is at 0 K, for perfectly ordered crystals, without zero-point energy, spin–orbit coupling, a Hubbard U or long-range dispersion forces. VASP gives the energies, forces and stresses, and our own optimiser moves the atoms and the cell, with the stress corrected for the finite cutoff.", "caveats": ["Grey tin, the reference for Sn, really lies about 0.02 eV per atom below white tin, the metal (Mehl et al., arXiv:2010.07168), and r²SCAN makes that 0.13. So a metal's formation energy can be about 0.1 eV too high for each Sn atom, as our fit to measured intermetallics also finds, with a wide scatter. That changes its energy above competing phases only as far as elemental Sn is one of those competing phases.", "In our tests r²SCAN made most magnetic metals' net moments too large, a few by over half. A weak moment can be several times too large, and even a large one may not be real."]}, "notes": ["Grey tin, the reference for Sn, really lies about 0.02 eV per atom below white tin, the metal (Mehl et al., arXiv:2010.07168), and r²SCAN makes that 0.13. So a metal's formation energy can be about 0.1 eV too high for each Sn atom, as our fit to measured intermetallics also finds, with a wide scatter. That changes its energy above competing phases only as far as elemental Sn is one of those competing phases.", "In our tests r²SCAN made most magnetic metals' net moments too large, a few by over half. A weak moment can be several times too large, and even a large one may not be real."], "values": {"volume_Å3_per_atom": 15.31, "density_g_per_cm3": 10.29, "formation_energy_eV_per_atom": -0.594, "cohesive_energy_eV_per_atom": 4.92, "band_gap_eV": 0.0, "magnetic_order": "ferromagnetic", "net_spin_moment_μB_per_formula_unit": 5.03, "largest_atomic_spin_moment_μB": 4.02}, "structure": {"cell": {"a": 6.257}, "sites": [["Rh", "8c", 0.25, 0.25, 0.25], ["Mn", "4a", 0, 0, 0], ["Sn", "4b", 0.5, 0.5, 0.5]], "relaxed_in": "r²SCAN", "starting_structure": "a measured one from the Crystallography Open Database", "before_relaxation": {"space_group": "Fm-3m", "cell": {"a": 6.242}, "sites": [["Rh", "8c", 0.25, 0.25, 0.25], ["Mn", "4a", 0, 0, 0], ["Sn", "4b", 0.5, 0.5, 0.5]]}}, "measured": ["Measured at an unlisted temperature: a = 6.242 Å (Suits, Solid State Communications 18, 423, 1976; COD 1539535). The relaxed volume is 0.7% larger."], "notes_on_the_results": {"notes": ["Relaxed Rh₂MnSn: space group Fm-3m, 4 atoms in the primitive cell, 15.31 Å³ per atom, 10.29 g/cm³", "Neighbours: Rh has 4 Mn at 2.71 Å, 4 Sn at 2.71 Å and 6 Rh at 3.13 Å. Mn has 8 Rh at 2.71 Å and 6 Sn at 3.13 Å. Sn has 8 Rh at 2.71 Å and 6 Mn at 3.13 Å.", "Formation energy: −0.594 eV per atom, from fcc Rh (space group Fm-3m), antiferromagnetic δ-Mn (space group Im-3m, lower in r²SCAN than its usual form) and grey Sn (space group Fd-3m).", "Cohesive energy: 4.92 eV per atom, from free atoms. The elements' own are Rh 5.42, Mn 3.23, Sn 3.22. These all leave out spin–orbit coupling, which usually lowers a free atom's energy more than a bound one's, and so would probably lower the crystal's cohesive energy by up to about 0.17 eV per atom.", "Magnetism: ferromagnetic, with a net moment of 5.03 μB per formula unit (μ₀M = 0.956 T). The moments within atomic spheres, whose radii are about 0.4 of each atom's shortest bond and so grow with it, are Rh 0.52, Mn 4.02 μB.", "This is the lowest state found from six collinear starts. On the structure relaxed from parallel spins, rougher runs with fewer k-points give the states these energies in meV per Mn, by the share of Mn–Mn pairs that are opposed: parallel, 0; 1/4 at 4.42 Å and half at 6.26 Å, +87; 2/3 at 4.42 Å and none at 6.26 Å, +110; half at 4.42 Å and all at 6.26 Å, +116. With each relaxed and with the full k-points, the best other state lies 62 meV per Mn higher. The list leaves out further states, from +116 up.", "Band gap (r²SCAN): none, so it is a metal. The density of states at the Fermi level, averaged over about 0.1 eV, is 0.28 per eV per atom. Its spin polarisation is 65%, in favour of the majority spin."]}, "run_times": {"this_calculation": ["VASP, r²SCAN single point, 7 runs (spin-polarised, light settings): from 38 s (4 atoms, 4×4×4 k-mesh) to 10 min (8 atoms, 256 k-points) on 4 vCPUs (AMD EPYC), summing to 22 min.", "VASP, r²SCAN single point, 3 runs (spin-polarised): from 6.5 min (8 atoms, 384 k-points) to 13 min (16 atoms, 128 k-points, light settings) on 16 vCPUs (AMD EPYC), summing to 28 min.", "The learned potential PET-OMat, finite-difference Hessian to precondition DFT's relaxation, 4 runs: from 10 s (4 atoms) to 12 s (8 atoms) on 4 vCPUs (AMD EPYC), summing to 44 s.", "VASP, r²SCAN relaxation (4 atoms, 7×7×7 k-mesh, spin-polarised, 2 steps): 5.4 min on 4 vCPUs (AMD EPYC).", "VASP, r²SCAN relaxation, 3 runs (spin-polarised): from 2.0 min (4 atoms, 12×12×12 k-mesh, 1 step) to 16 min (8 atoms, 150 k-points, 5 steps) on 16 vCPUs, summing to 23 min.", "VASP, r²SCAN single point with band energies (4 atoms, 12×12×12 k-mesh, bands at 72 k-points, spin-polarised): 3.9 min on 16 vCPUs (AMD EPYC).", "Together these used 17 vCPU-hours."]}}